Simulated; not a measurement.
{"formula": "SrSe2F10", "space_group": "C2/c", "property": "large polarons", "method": {"name": "r²SCAN+rVV10, by Fröhlich's model and Feynman's solution of it, from the band masses, the Born charges and the vibrations at Γ, with the response to a field in r²SCAN", "program": "dft", "known_error": "In our tests on six simple semiconductors and halides, the electrons' coupling lay within 20% of the value that follows from measurements in five (listed by Devreese, arXiv:cond-mat/0004497) and was half of it in CuCl (whose measured phonon we took from memory), and holes, edges of d or f bands and compounds of Pb, Bi or Po weren't tested."}, "notes": ["Spin–orbit coupling is left out. Where an edge is made of the levels of Se, other than s levels, it can change that carrier's mass severalfold, and the other values change with the mass.", "Masses are in electron masses, at the polar phonons' energy from each band edge, and α is the Fröhlich coupling. The model leaves out short-range forces, which can trap a carrier whatever its α.", "Here k is in the reciprocal vectors of the cell that is given.", "The remaining notes are on the crystal's structure and ground state.", "The gap of a halide in r²SCAN+rVV10 is typically 25 to 35% too narrow, by our tests."], "structure": {"cell": {"a": 16.661, "b": 4.523, "c": 9.712, "beta": 112.51}, "sites": [["Sr", "4e", 0, 0.0637, 0.25], ["Se", "8f", 0.1533, 0.4407, 0.5654], ["F", "8f", 0.0574, 0.2486, 0.5477], ["F", "8f", 0.0719, 0.4187, 0.8693], ["F", "8f", 0.1092, 0.2809, 0.1559], ["F", "8f", 0.1661, 0.108, 0.462], ["F", "8f", 0.1996, 0.2537, 0.7385]], "relaxed_in": "r²SCAN+rVV10", "starting_structure": "a guess, made by putting other elements into a known structure and scaling its cell"}, "values": {"electron_frohlich_coupling": 7.18, "electron_polaron_binding_meV": null, "electron_polaron_mass_m_e": null, "hole_frohlich_coupling": 10.5, "hole_polaron_binding_meV": null, "hole_polaron_mass_m_e": null, "mean_longitudinal_polar_phonon_meV": 48}, "ground_state": {"method": "r²SCAN+rVV10", "program": "dft", "energy_above_hull_meV_per_atom": 0, "magnetic_order": "none"}, "notes_on_the_results": {"notes": ["ε∞ is 2.51 and ε₀ is 8.10, and 1/ε∞ − 1/ε₀, as a mean over directions, is 0.272. The longitudinal polar modes that screen most lie between 17 and 81 meV. One mean stands for them only roughly.", "Electrons, at a point near k = (0.99, 0.31, 0.01): the conductivity mass is 2.4, and α uses ⟨√m⟩² = 2.2. Summed over the polar modes, α is 7.18, and with a mean phonon of 48 meV the length √(ħ/2mω) is 6.0 Å. The polaron is bound by 403 meV, and its mass is 42. The polaron's binding and mass count as no value, since so strongly coupled a carrier may well trap itself and hop, which a large polaron's model doesn't describe.", "Holes, at Γ: the conductivity mass is 2.8, and α uses ⟨√m⟩² = 4.8. Summed over the polar modes, α is 10.52, and with a mean phonon of 47 meV the length √(ħ/2mω) is 4.1 Å. The polaron is bound by 688 meV, and its mass is 1100. With the band's anisotropy, the coupling adds to the polaron's mass, to first order, as α = 18.02 would in a round band. By direction and band, the masses run from about 0.77 to 32 or more, so one mass stands for them only roughly. The polaron's binding and mass count as no value, since so strongly coupled a carrier may well trap itself and hop, which a large polaron's model doesn't describe. Many carriers would lie further from the edge than the band was followed, so the conductivity mass and the polaron's mass are rough.", "Each band within 0.12 eV of an edge is calculated out to 0.4 Å⁻¹ from it, and interpolated smoothly between the calculated directions. The conductivity mass is from the carriers' mean squared speed in those bands, by Boltzmann's weights. Their kT is set to two fifths of the phonons' energy, so that a parabolic band's current would be carried at that energy.", "For the coupling and the range of masses, a band is taken as a parabola in each direction, which understates α and the polaron's mass where it flattens further out. Where it doesn't reach the phonons' energy, the parabola is fitted where it comes nearest to that, and is rough. In the coupling, a split-off band counts by its Boltzmann factor at 300 K, or is left out if it's over 0.04 eV away and flat in some direction. A polaron's mass is the conductivity mass times the factor that Feynman's whole solution gives for the ellipsoid that best fits its band."]}, "run_times": {"this_property": ["r²SCAN+rVV10 finite-difference Γ-point phonons with their ground state (26 atoms, 36 k-points): 5.0 min on 16 vCPUs (Intel Xeon).", "r²SCAN DFPT permittivity and Born charges with their ground state (26 atoms, 36 k-points, further k-points of its own for the field's response): 27 s on 16 vCPUs (Intel Xeon).", "r²SCAN+rVV10 single point with band energies, 2 runs (26 atoms, 36 k-points): 23 s (bands at 105 k-points) and 61 s (bands at 393 k-points) on 16 vCPUs (Intel Xeon).", "r²SCAN+rVV10 single point with band energies (26 atoms, 36 k-points, bands at 169 k-points): 68 s on 4 vCPUs (Intel Xeon).", "Together these used 1.9 vCPU-hours."]}}